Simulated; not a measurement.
{"formula": "AgCu2F6", "space_group": "C2/m", "property": "barrier to an atom's migration", "of": {"atom": "Ag", "mechanism": "vacancy", "path": "the easiest"}, "method": {"name": "r²SCAN in a supercell, on paths from nudged elastic bands in the learned potential PET-OMat", "program": "The DFT code, with UPET 0.3.1 and ASE 3.30 for the paths", "known_error": "For vacancies in eight pure metals in our tests, plain r²SCAN missed measured barriers by 0.12 eV on average."}, "notes": ["The barrier is the least energy, above the lowest form of one isolated vacancy, at which the hops that were found join into an endless path. The energy to make the vacancy, its binding to other defects, and zero-point motion are left out.", "The supercell has 54 atoms and repeats every 8.6 Å, with the crystal's lattice held. The vacancy is neutral, since the crystal comes out as a metal. If the real one has a gap, its vacancy may be charged, and have another barrier.", "The potential's own figures and the size corrections come from structures that the learned potential PET-OMat relaxed and DFT didn't. The potential was trained on PBE.", "Each energy has its own size correction, for the strain between the defect and its periodic copies, which the potential finds in a cell of 324 atoms.", "The search follows a limited number of forms and hops, and can miss a lower path.", "Fixed settings of the search for hops, unless a run says otherwise: BFGS relaxes the defect's forms to 0.015 eV/Å or for 150 steps, whichever comes first. Each hop is first relaxed halfway along, in up to 5 of the roomiest ways past the atoms in between. Only hops that may bear on a barrier, and a few more, get a band, by one of those ways. Another way gets one only if its middle lies below that band's top, so a lower way can be missed. A band starts with 5 to 9 images between its ends, and has springs of 1 eV/Å² and the improved tangent. FIRE moves it to 0.3 eV/Å or for 25 steps, and then, with its top image climbing and looser limits for the others, to 0.04 eV/Å or for 80 steps. A band that passes a resting place is split there. A top image that hasn't settled is then moved on its own, by BFGS. A hop is given up if its ends relax to other places, if over 0.12 eV/Å is left on its top image, or if an atom jumps over 2.2 Å between images. In a larger cell BFGS relaxes each form and saddle to 0.01 eV/Å or for 110 steps, with a saddle kept from moving along its unstable mode, or along its band if none is found. It counts as lost there if its fastest atom's distance to one of its 4 nearest neighbours changes by over 0.3 Å. Any band still running 120 minutes into the search is stopped, and so is any relaxation at 180 minutes.", "Fixed settings of the denser bands in PET-OMat: up to 12 hops that still have no saddle, and may decide the easiest path or the barrier that was asked for, get such bands from two starts, and keep the lower. Those have 7 to 35 images between their ends, whatever number the run has set, and springs of 5 eV/Å². FIRE moves them whole for up to 250 steps, and only then do their top images climb, by BFGS. They are given up 220 minutes into the search, and in this potential the search's other two limits on time are 180 minutes longer than usual.", "Fixed settings of DFT's correction of a hop: it takes up to 10 quasi-Newton steps, which start from the potential's force constants and move no atom over 0.2 Å. They end once the next is predicted to change the energy by under 0.02 eV, or 0.06 after the last that is allowed, and that change is added. A saddle whose first forces reach 0.15 eV/Å (rms) is also tested by a step off it, if any step is left.", "The remaining notes are on the crystal's structure and ground state.", "Without a U, r²SCAN can turn an insulating oxide or halide with moments into a metal.", "r²SCAN can give a metal moments that are too large, or that the real one lacks, and can choose the wrong order."], "caution": "Some of these results are doubtful; see the notes after them.", "structure": {"cell": {"a": 5.452, "b": 8.634, "c": 4.875, "beta": 90.06}, "sites": [["Ag", "2a", 0, 0, 0], ["Cu", "4h", 0, 0.3314, 0.5], ["F", "4i", 0.3747, 0, 0.7178], ["F", "8j", 0.165, 0.1788, 0.2842]], "relaxed_in": "r²SCAN", "starting_structure": "a calculated one from the Alexandria database"}, "values": {"barrier_eV": 1.19, "path_crosses_the_crystal": "in the ab plane", "hops_calculated_in_DFT": [{"between": "two Ag sites", "length_Å": 5.11, "direction": "along ⟨110⟩", "saddle_above_the_lowest_form_eV": 1.19}, {"between": "two Ag sites", "length_Å": 4.87, "direction": "along c", "saddle_above_the_lowest_form_eV": 1.38}], "neighbours_of_the_moving_atom": {"at_the_limiting_saddle": "4 F at 2.11 to 2.44 Å, 1 more F at 2.86 Å and 4 Cu at 3.04 to 3.19 Å", "nearest_other_atom_there": "F at 3.23 Å", "nearest_F_there_had_they_not_moved": "1.46 to 2.41 Å", "nearest_F_when_it_is_on_its_lattice_site": "6 at 2.26 to 2.46 Å"}, "size_correction_in_the_barrier_eV": -0.12, "by_the_learned_potential_alone": {"barrier_eV": 1.27, "energies_along_the_limiting_hop_without_size_correction_eV": [0.0, 0.21, 0.73, 1.2, 1.39, 1.35, 1.39, 1.3, 0.86, 0.24, 0.0], "limiting_hop_bows_by_Å": 0.0}}, "ground_state": {"method": "r²SCAN", "program": "dft", "energy_above_hull_meV_per_atom": 15, "magnetic_order": "ferromagnetic"}, "notes_on_the_results": {"notes": ["In the potential, and before any correction for the cell's size, the limiting hop has a resting place on the way, 0.04 eV below the saddle.", "The supercell's net moment is 19.0 μB with the vacancy at rest, and 19.0 at the saddle, where the moving Ag has 0.1. Each was started from one pattern of spins, and other states of the spins or orbitals, which weren't searched, could shift the barrier.", "On the potential's vacancy and saddle, r²SCAN found forces of 0.11 eV/Å (rms). Relaxing them in r²SCAN moved atoms by up to 0.10 Å. That took 1 step for the vacancy and 1 step for the saddle.", "Of 3 candidate hops, the potential has a finished band for each. With no correction for the cell's size, it has the limiting hop's top at 1.39 eV. The lowest hop that this calculation left to the potential is one of 5.45 Å along a, with its top at 1.78 eV.", "Joining hops into one network in all three directions takes 1.38 eV, by a calculation that rests partly on structures which only the potential relaxed.", "For such a defect a potential can be much farther from DFT than for a simple ion in a salt. To the potential this lattice is squeezed, with a mean pressure of 3.4 GPa, which can shift its own values. PET-OMat takes no spins as input, and learned mostly from parallel ones.", "In the supercell the potential has 1.39 eV for the saddle that limits its own easiest path, and on the same structures, with no atom moved, a second potential, MACE-MPA-0, has 1.32 eV.", "The remaining notes are on the crystal's structure and ground state.", "The crystal's relaxation began in space group P-31m with 9 atoms in the primitive cell, and didn't keep that symmetry."]}, "run_times": {"this_property": ["The learned potential PET-OMat, relaxations and nudged elastic bands for a vacancy's hops, then single points of the smaller cell in MACE-MPA-0 (53 atoms, at least 3 paths, minima and saddles relaxed again with 323 atoms): 3.3 min on 16 vCPUs (Intel Xeon).", "The learned potential PET-OMat, finite-difference Hessian to precondition DFT's steps, 3 runs (53 atoms): 27 to 38 s each on 4 vCPUs (Intel Xeon), summing to 95 s.", "r²SCAN single point, 6 runs (53 atoms, 100 k-points, spin-polarised): 58 s to 5.8 min each on 16 vCPUs, summing to 19 min.", "Together these used 6.1 vCPU-hours."]}}